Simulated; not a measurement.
{"formula": "CsMo3S3", "space_group": "P6_3/m", "property": "phonon-limited electrical resistivity", "method": {"name": "An attempt at harmonic phonons and their coupling to the electrons by linear response in r²SCAN, without spin–orbit coupling", "program": "dft", "known_error": "In our tests it gave 0.35 to 1.6 times the measured resistivities of 37 compounds, and typically 0.85 times."}, "caution": "The crystal's structure or ground state is in some doubt; see the notes after the results.", "values": {"resistivity_300K_microohm_cm": null}, "structure": {"cell": {"a": 9.414, "c": 4.426}, "sites": [["Cs", "2c", "1/3", "2/3", 0.25], ["Mo", "6h", 0.0249, 0.1728, 0.25], ["S", "6h", 0.3276, 0.2786, 0.25]], "relaxed_in": "r²SCAN", "starting_structure": "a calculated one from the Materials Project"}, "ground_state": {"method": "r²SCAN", "program": "dft", "energy_above_hull_meV_per_atom": 0, "magnetic_order": "none"}, "notes_on_the_results": {"notes": ["No value is given. On its mesh of k-points, and without spin–orbit coupling, r²SCAN gives it a gap of about 0.9 eV, so the linear response wasn't started. The crystal may be a semiconductor, or a semimetal whose small pockets that mesh misses.", "The remaining notes are on the crystal's structure and ground state.", "The ground state's bands, in r²SCAN, touch or overlap only slightly, and that functional can close a real gap."]}, "run_times": {"this_property": ["r²SCAN single point, 2 runs (14 atoms): 9 s (45 k-points) and 14 s (144 k-points) on 4 vCPUs (AMD EPYC).", "r²SCAN relaxation (14 atoms, 45 k-points, 3 steps): 14 s on 4 vCPUs (AMD EPYC).", "Together these used 2.5 vCPU-minutes."]}}